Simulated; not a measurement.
{"formula": "PrH2Br", "space_group": "R-3m", "property": "band gap", "method": {"name": "HSE06, without phonons or spin–orbit coupling", "program": "our DFT code", "known_error": "In our tests on six semiconductors with 4f electrons in the core, HSE06's gap was narrower than the measured one, mostly an edge of absorption, by 0.35 eV on average and by up to 0.6."}, "notes": ["HSE06's band edges were sought on its k-mesh, at points where the ground state's bands lie at or near their edges, and where its own levels pointed to a narrower gap. So a place that symmetry doesn't fix is usually taken from those bands, and is only rough.", "Real 4f levels can lie within the gap, and absorb light below it.", "Coordinates of k are in the reciprocal axes of the conventional cell.", "The remaining notes are on the crystal's structure and ground state.", "Pr is calculated as trivalent, with its 4f electrons held in the core, so their moment and levels are left out. Its PAW file is pslibrary's, regenerated with an added f projector that was set by agreement with VASP."], "values": {"band_gap_eV": 2.54, "gap_type": "indirect", "valence_top_at": "Γ", "conduction_bottom_at": "near k = (0.1, 0.1, 0)", "least_direct_gap_eV": 2.74, "least_direct_gap_at": "Γ"}, "structure": {"cell": {"a": 3.96, "c": 31.477}, "sites": [["Pr", "6c", 0, 0, 0.1126], ["H", "6c", 0, 0, 0.1876], ["H", "6c", 0, 0, 0.453], ["Br", "6c", 0, 0, 0.2838]], "relaxed_in": "r²SCAN+rVV10", "starting_structure": "a calculated one, made by putting other elements into a structure from the Materials Project or the Crystallography Open Database and relaxing it with the learned potential PET-OMat"}, "ground_state": {"method": "r²SCAN+rVV10", "program": "our DFT code", "energy_above_hull_meV_per_atom": 0, "band_gap_eV": 2.15, "magnetic_order_without_4f_moments": "none"}, "run_times": {"this_property": ["Our DFT code, HSE06 single point with band energies (8 atoms, 100 k-points, bands at 3 k-points): 67 s on 16 vCPUs (Intel Xeon)."]}}